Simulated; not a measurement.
{"formula": "Co3O2(BO3)", "space_group": "Pbam", "property": "magnetic ordering temperature, exchange couplings and magnons", "method": {"name": "r²SCAN+U (U = 2.3 eV on Co) fit to collinear orders' energies, with a classical Monte Carlo", "program": "The DFT code and UppASD 6.0.2", "known_error": "On oxides and fluorides with a U it was mostly too low, and came within a quarter of the measured ordering temperature for 7 of 9 in our first test but only 1 of 11 in a second, where it gave 0.1 to 2 times the measured one, and it was far too high for a ferromagnetic iodide."}, "notes": ["The couplings are from the energies of collinear orders, with the relaxed crystal held. 35 runs were made, in cells of up to 72 atoms. The k-meshes have 14 to 28 points.", "The Curie–Weiss temperature is much rougher than an ordering temperature, and can have the wrong sign where couplings compete.", "With the same couplings, quantum spins S would have mean-field and Curie–Weiss temperatures (S + 1)/S times as large as these classical ones.", "With a U the couplings and magnons may still be too strong. Classical spins order too low, which can hide that in the temperature.", "An element's sites are numbered as they come in the structure.", "The remaining notes are on the crystal's structure and ground state.", "In our tests on oxides, the gap in r²SCAN with a U missed measured ones by 0.5 eV on average, and was about as often too wide as too narrow.", "r²SCAN+U can choose the wrong magnetic order, or give one to a crystal that really has none."], "caution": "Some of these results are doubtful; see the notes after them.", "values": {"curie_temperature_K": null}, "structure": {"cell": {"a": 9.318, "b": 12.009, "c": 2.962}, "sites": [["Co", "2a", 0, 0, 0], ["Co", "2d", 0, 0.5, 0.5], ["Co", "4g", 0.2428, 0.3878, 0], ["Co", "4h", 0.0029, 0.7762, 0.5], ["B", "4g", 0.235, 0.6394, 0], ["O", "4g", 0.1189, 0.1415, 0], ["O", "4g", 0.1586, 0.5403, 0], ["O", "4g", 0.1608, 0.7388, 0], ["O", "4h", 0.1165, 0.3585, 0.5], ["O", "4h", 0.1249, 0.9194, 0.5]], "relaxed_in": "r²SCAN+U (U = 2.3 eV on Co)", "starting_structure": "a measured one from the Crystallography Open Database"}, "measured": ["The measured magnetic order is ferrimagnetic, by neutron diffraction, at low temperature (quoted by Kazak et al., arXiv:2009.05725, 2020).", "The measured Curie temperature is 42 K (quoted by Kazak et al., arXiv:2009.05725, 2020).", "A real order can be non-collinear, or repeat over a longer distance than any of the few arrangements that are calculated."], "ground_state": {"method": "r²SCAN+U", "program": "dft", "energy_above_hull_meV_per_atom": 27, "magnetic_order": "ferrimagnetic"}, "notes_on_the_results": {"notes": ["The fit is too poor for any of the figures below to be given as a value. Such a misfit comes from couplings of more than two spins, from orbitals that are filled differently in different orders, or from longer couplings than could be fitted.", "They are fitted to E = −Σ J e·e over pairs of unit vectors, so a positive J favours parallel spins. There are 7 couplings, out to 4.7 Å, which take in those of longer bonds. Of the couplings, 4 are too small to tell from none, and taken as none. The fit misses the energies by 2.4 meV per spin, where those energies span 26 meV per spin. The spins are Co1 3.0, Co2 3.0 and Co4 3.0 μB, by the orders' net moments.", "The chief couplings in meV, each with the first atom's number of such neighbours and how their spins lie: Co1–Co4 +2.2 (4 at 3.07 Å, parallel); Co2–Co4 −12.9 (2 at 3.32 Å, opposed); Co4–Co4 +5.4 (2 at 4.70 Å, parallel).", "All of one atom's couplings add up to: Co1 +8.93, Co2 +25.8, Co4 +28.2 meV. In such a sum each counts as positive where it favours this order. In the model, parallel spins lie 13 meV per spin above this order, with the structure held.", "In the model this order is stable against every small turn, so no spiral, canting or other order lies lower.", "In a classical Monte Carlo (UppASD) it orders at 46 K, against 99 K in mean field. The Curie–Weiss temperature is −12 K. In a ferrimagnet the Curie–Weiss temperature describes only the susceptibility far above the transition, and says little about the transition itself.", "Magnons, by UppASD's linear spin-wave theory without anisotropy: their band is 26 meV wide, and the stiffness D of ħω = Dq² is 36 meV Å², the geometric mean of three principal values that run from 6.5 to 93. That is an exchange stiffness A of 0.53 pJ/m."]}, "run_times": {"this_property": ["r²SCAN+U single point, 5 runs (36 atoms, 28 k-points, spin-polarised): 31 s to 1.7 min each on 4 vCPUs (AMD EPYC), summing to 4.3 min.", "r²SCAN+U single point, 30 runs (spin-polarised): from 17 s (36 atoms, 28 k-points) to 4.9 min (72 atoms, 20 k-points) on 16 vCPUs (AMD EPYC), summing to 42 min.", "UppASD, classical Heisenberg Monte Carlo temperature scan with the model's ground state and spin waves (8 spins and 16 couplings per cell, supercells of some thousands of spins): 24 s on 16 vCPUs (AMD EPYC).", "Together these used 12 vCPU-hours."]}}